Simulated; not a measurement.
{"formula": "Sr3Pd4Sb4", "space_group": "Pmmm", "property": "Mössbauer parameters", "of": {"nucleus": "121Sb"}, "method": {"name": "r²SCAN+rVV10", "program": "dft", "known_error": "In our tests its isomer shifts missed 16 measured ones by 0.5 mm/s on average, and its quadrupole couplings missed 83 measured ones of various elements, three of them Sb's, by 10% in the median."}, "notes": ["The parameters are for atoms at rest. Velocities are for the γ ray of 37.13 keV. The coupling is eQVzz, for the ground level's tabulated quadrupole moment Q of −543 mb (Stone, IAEA, INDC(NDS)-0833, 2021). A site's number counts its element's sites in the structure's order.", "The isomer shift is against InSb, from the density at the nucleus by a straight line that is fitted to the measured shifts of 16 sites. In our tests that line put InSb itself at +0.47 mm/s, and not at zero. How well it ranks similar crystals hasn't been tested.", "Spin–orbit coupling is left out, which can move the gradients at and beside Sb. In our tests it moved some heavy elements' by next to nothing, and Bi's in Bi₂Se₃ by over half."], "caution": "The crystal's structure or ground state is in some doubt; see the notes after the results.", "values": {"sites": {"Sb1": {"isomer_shift_mm_per_s": 1.6, "quadrupole_coupling_mm_per_s": -4.2, "Vzz_1e21_V_per_m2": 9.59, "asymmetry": 0.57, "Vzz_axis": "along c (towards a neighbouring Pd)"}, "Sb2": {"isomer_shift_mm_per_s": 1.03, "quadrupole_coupling_mm_per_s": -12.81, "Vzz_1e21_V_per_m2": 29.2, "asymmetry": 0.05, "Vzz_axis": "along c"}}, "mean_isomer_shift_mm_per_s": 1.31}, "structure": {"cell": {"a": 4.462, "b": 4.602, "c": 13.437}, "sites": [["Sr", "1a", 0, 0, 0], ["Sr", "2r", 0, 0.5, 0.3029], ["Pd", "1c", 0, 0, 0.5], ["Pd", "1h", 0.5, 0.5, 0.5], ["Pd", "2s", 0.5, 0, 0.1918], ["Sb", "2s", 0.5, 0, 0.3859], ["Sb", "2t", 0.5, 0.5, 0.107]], "relaxed_in": "r²SCAN+rVV10", "starting_structure": "a calculated one from the Open Quantum Materials Database"}, "ground_state": {"method": "r²SCAN+rVV10", "program": "dft", "energy_above_hull_meV_per_atom": 10, "magnetic_order": "none"}, "notes_on_the_results": {"notes": ["By Löwdin's projections, Sb1's valence shell holds 1.48 s and 3.59 p electrons, of which the p orbital along the axis of Vzz holds 1.09 electrons, and the two across it 1.25 each on average; Sb2's valence shell holds 1.49 s and 3.65 p electrons, of which the p orbital along the axis of Vzz holds 0.99 electrons, and the two across it 1.33 each on average. These counts move charge from anions to cations, so they compare only between sites with like neighbours, and to about 0.03 electron. In our tests such counts followed large changes of a gradient, but not always those of about 10%. In a few test crystals an s electron was worth about −19 mm/s of shift, and a p electron +1.", "The remaining notes are on the crystal's structure and ground state.", "The crystal lies 10 meV per atom above another structure of this formula, one from Alexandria in space group Immm."]}, "run_times": {"this_property": ["r²SCAN+rVV10 single point with electric field gradients, 2 runs (11 atoms): 9 s (324 k-points) and 24 s (672 k-points) on 16 vCPUs.", "r²SCAN+rVV10 single point (11 atoms, 324 k-points): 31 s on 16 vCPUs (Intel Xeon).", "Together these used 17 vCPU-minutes."]}}